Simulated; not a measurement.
{"series": "Permittivity and gap: perovskite SrTiO₃, as a (hkl) film clamped to the lattice of LaNiO₃", "what_changes": "the film's plane", "about": "These values are gathered from the members' own records, and the series may have further members that aren't given here. A pair of members is compared in the methods that have both. The methods disagree on it if two put it in opposite orders, each by more than any stated margin, and it's otherwise too close to tell if one is within that margin. Signs are counted likewise. A percentage is null where the mean size is within the margin. Agreement between methods doesn't show that they're right.", "quantities": [{"quantity": "1000 over the static permittivity normal to the film", "methods_and_checks": ["DFT in VASP at 0 K, in small ordered cells, from structures that the learned potential PET-MAD proposed. Each functional has its own relaxations. A ferroelectric cell's permittivity is that of one frozen domain. So a dopant or strain that makes it more polar can lower it here, and yet raise it at room temperature, by bringing the Curie point nearer. No such permittivity has a check against measurements. Of the checks against measurements that bear on such cells, r²SCAN+rVV10 passed 2 and missed 3, as the members' records say. Undoped SrTiO₃ is slightly ferroelectric here in r²SCAN+rVV10 and PBEsol, but not in the LDA, so a change that undoes this can raise its permittivity. The real crystal isn't polar even when cold, because of its ions' quantum motion, which is left out here."], "members": [{"member": "(001)", "note": "By formal charges, its ions' shifts give a polarisation in µC/cm² of 17.2 in r²SCAN+rVV10, 18.5 in PBEsol and 14.1 in the LDA. Its own record lists a doubt.", "r²SCAN+rVV10": 20.7, "PBEsol": 22.7, "LDA": 15.5}, {"member": "(110)", "note": "By formal charges, its ions' shifts give a polarisation in µC/cm² of 3 in r²SCAN+rVV10, 7.4 in PBEsol and 0 in the LDA. Its own record lists a doubt.", "r²SCAN+rVV10": 0.7, "PBEsol": 3.4, "LDA": 2.1}, {"member": "(111)", "note": "Its own record lists a doubt.", "r²SCAN+rVV10": 2.6, "PBEsol": 1.7, "LDA": 4.9}], "agreement": {"margin": 0.4, "all methods": {"on_each_member's_sign": {"agree": 3, "disagree": 0}, "on_each_pair's_order": {"agree": 2, "disagree": 1}}, "PBEsol against r²SCAN+rVV10": {"on_each_member's_sign": {"agree": 3, "disagree": 0}, "on_each_pair's_order": {"agree": 2, "disagree": 1}, "mean_difference": 1.27, "mean_absolute_difference_as_percent_of_the_mean_size": 23.3, "mean_absolute_difference_in_changes_between_members_as_percent_of_their_mean_size": 18.0}, "LDA against r²SCAN+rVV10": {"on_each_member's_sign": {"agree": 3, "disagree": 0}, "on_each_pair's_order": {"agree": 3, "disagree": 0}, "mean_difference": -0.5, "mean_absolute_difference_as_percent_of_the_mean_size": 37.1, "mean_absolute_difference_in_changes_between_members_as_percent_of_their_mean_size": 37.5}}}, {"quantity": "1000 over the mean static permittivity", "methods_and_checks": ["DFT in VASP at 0 K, in small ordered cells, from structures that the learned potential PET-MAD proposed. Each functional has its own relaxations. A ferroelectric cell's permittivity is that of one frozen domain. So a dopant or strain that makes it more polar can lower it here, and yet raise it at room temperature, by bringing the Curie point nearer. No such permittivity has a check against measurements. Of the checks against measurements that bear on such cells, r²SCAN+rVV10 passed 2 and missed 3, as the members' records say. Undoped SrTiO₃ is slightly ferroelectric here in r²SCAN+rVV10 and PBEsol, but not in the LDA, so a change that undoes this can raise its permittivity. The real crystal isn't polar even when cold, because of its ions' quantum motion, which is left out here."], "members": [{"member": "(001)", "note": "By formal charges, its ions' shifts give a polarisation in µC/cm² of 17.2 in r²SCAN+rVV10, 18.5 in PBEsol and 14.1 in the LDA. Its own record lists a doubt.", "r²SCAN+rVV10": 13.1, "PBEsol": 12.5, "LDA": 13.2}, {"member": "(110)", "note": "By formal charges, its ions' shifts give a polarisation in µC/cm² of 3 in r²SCAN+rVV10, 7.4 in PBEsol and 0 in the LDA. Its own record lists a doubt.", "r²SCAN+rVV10": 1.6, "PBEsol": 3.8, "LDA": 3.0}, {"member": "(111)", "note": "Its own record lists a doubt.", "r²SCAN+rVV10": 4.0, "PBEsol": 2.7, "LDA": 5.9}], "agreement": {"margin": 0.4, "all methods": {"on_each_member's_sign": {"agree": 3, "disagree": 0}, "on_each_pair's_order": {"agree": 2, "disagree": 1}}, "PBEsol against r²SCAN+rVV10": {"on_each_member's_sign": {"agree": 3, "disagree": 0}, "on_each_pair's_order": {"agree": 2, "disagree": 1}, "mean_difference": 0.1, "mean_absolute_difference_as_percent_of_the_mean_size": 21.9, "mean_absolute_difference_in_changes_between_members_as_percent_of_their_mean_size": 30.4}, "LDA against r²SCAN+rVV10": {"on_each_member's_sign": {"agree": 3, "disagree": 0}, "on_each_pair's_order": {"agree": 3, "disagree": 0}, "mean_difference": 1.13, "mean_absolute_difference_as_percent_of_the_mean_size": 18.2, "mean_absolute_difference_in_changes_between_members_as_percent_of_their_mean_size": 15.7}}}, {"quantity": "the permittivity between fields of ±1 MV/cm normal to the film", "methods_and_checks": ["DFT in VASP at 0 K, in small ordered cells, from structures that the learned potential PET-MAD proposed. Each functional has its own relaxations. Of the checks against measurements that bear on such cells, r²SCAN+rVV10 passed none and missed 1, as the members' records say."], "members": [{"member": "(001)", "note": "The field switches it in the LDA. Its own record lists a doubt.", "r²SCAN+rVV10": 51.0, "PBEsol": 45.1, "LDA": 295.0}, {"member": "(110)", "note": "The field switches it in r²SCAN+rVV10 and PBEsol. Its own record lists a doubt.", "r²SCAN+rVV10": 249.0, "PBEsol": 270.0, "LDA": 204.0}, {"member": "(111)", "note": "Its own record lists a doubt.", "r²SCAN+rVV10": 216.0, "PBEsol": 240.0, "LDA": 165.0}], "agreement": {"margin": 6.1, "all methods": {"on_each_member's_sign": {"agree": 3, "disagree": 0}, "on_each_pair's_order": {"agree": 1, "disagree": 2}}, "PBEsol against r²SCAN+rVV10": {"on_each_member's_sign": {"agree": 3, "disagree": 0}, "on_each_pair's_order": {"agree": 3, "disagree": 0}, "mean_difference": 13.0, "mean_absolute_difference_as_percent_of_the_mean_size": 9.9, "mean_absolute_difference_in_changes_between_members_as_percent_of_their_mean_size": 15.1}, "LDA against r²SCAN+rVV10": {"on_each_member's_sign": {"agree": 3, "disagree": 0}, "on_each_pair's_order": {"agree": 1, "disagree": 2}, "mean_difference": 49.3, "mean_absolute_difference_as_percent_of_the_mean_size": 65.9, "mean_absolute_difference_in_changes_between_members_as_percent_of_their_mean_size": 149.0}}}, {"quantity": "the gap, in eV", "methods_and_checks": ["DFT in VASP at 0 K, in small ordered cells, from structures that the learned potential PET-MAD proposed. Each functional has its own relaxations, but for the hybrids and any G₀W₀, which are on the r²SCAN+rVV10 structures. Of the checks against measurements that bear on such cells, HSE06 passed 1 and missed none, as the members' records say."], "members": [{"member": "(001)", "note": "Its own record lists a doubt.", "r²SCAN+rVV10": 2.6, "PBEsol": 2.23, "LDA": 2.27, "HSE06": 3.74, "dielectric-dependent hybrid": 3.71}, {"member": "(110)", "note": "Its own record lists a doubt.", "r²SCAN+rVV10": 2.4, "PBEsol": 2.06, "LDA": 2.03, "HSE06": 3.51, "dielectric-dependent hybrid": 3.41}, {"member": "(111)", "note": "Its own record lists a doubt.", "r²SCAN+rVV10": 2.36, "PBEsol": 1.98, "LDA": 1.99, "HSE06": 3.47, "dielectric-dependent hybrid": 3.37}], "agreement": {"margin": 0.02, "all methods": {"on_each_member's_sign": {"agree": 3, "disagree": 0}, "on_each_pair's_order": {"agree": 3, "disagree": 0}}, "PBEsol against r²SCAN+rVV10": {"on_each_member's_sign": {"agree": 3, "disagree": 0}, "on_each_pair's_order": {"agree": 3, "disagree": 0}, "mean_difference": -0.363, "mean_absolute_difference_as_percent_of_the_mean_size": 14.8, "mean_absolute_difference_in_changes_between_members_as_percent_of_their_mean_size": 16.7}, "LDA against r²SCAN+rVV10": {"on_each_member's_sign": {"agree": 3, "disagree": 0}, "on_each_pair's_order": {"agree": 3, "disagree": 0}, "mean_difference": -0.357, "mean_absolute_difference_as_percent_of_the_mean_size": 14.5, "mean_absolute_difference_in_changes_between_members_as_percent_of_their_mean_size": 16.7}, "HSE06 against r²SCAN+rVV10": {"on_each_member's_sign": {"agree": 3, "disagree": 0}, "on_each_pair's_order": {"agree": 3, "disagree": 0}, "mean_difference": 1.12, "mean_absolute_difference_as_percent_of_the_mean_size": 45.7, "mean_absolute_difference_in_changes_between_members_as_percent_of_their_mean_size": 12.5}, "dielectric-dependent hybrid against r²SCAN+rVV10": {"on_each_member's_sign": {"agree": 3, "disagree": 0}, "on_each_pair's_order": {"agree": 3, "disagree": 0}, "mean_difference": 1.04, "mean_absolute_difference_as_percent_of_the_mean_size": 42.5, "mean_absolute_difference_in_changes_between_members_as_percent_of_their_mean_size": 41.7}}}]}